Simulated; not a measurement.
{"formula": "CdAs2", "space_group": "P4_12_12", "property": "lattice thermal conductivity", "of": {"temperature_K": 600}, "method": {"name": "the phonons' Boltzmann equation with three-phonon, four-phonon and isotope scattering, and wave-like tunnelling between branches, on forces from r²SCAN+rVV10", "program": "The DFT code, phono3py 4.13 and FourPhonon 1.3, with our own scripts for the force constants", "known_error": "In our test of r²SCAN near 300 K on 44 crystals that are bonded in three dimensions, it lay typically 13% above single crystals' measured values and 50% above polycrystals', and one in ten was off by a factor of 2."}, "notes": ["The conductivity is a mean over directions, for the perfect lattice as it is at 0 K, whether or not that survives to this temperature.", "The force constants were fitted to the forces in 58 randomly displaced supercells, with Born charges found by perturbation theory with r²SCAN.", "The strongest bonds set the cubic forces' share, which says little of a loosely held atom.", "The carriers' medians are weighted by the heat that each mode carries, and that of the free path needn't be the product of the other two. These medians follow whichever modes still carry the heat, so more scattering can raise them.", "Branches are counted from the lowest at each wavevector.", "The phonons' mesh has 243 wavevectors, and a listed mode's share of the heat is that of all its equivalent wavevectors together. The modes nearest Γ also stand for the longer waves that the mesh misses, so their shares, and those of the lowest frequencies, depend on the mesh. The four-phonon rates are sampled at random, so the lifetime and share of a mode that is scattered mostly that way can be far off.", "Tunnelling between branches is in the conductivity, and is left out of the shares of the heat and of the medians.", "An element's sites are numbered in the order in which the structure lists them.", "Wavevectors q are in the reciprocal axes of the conventional cell.", "The remaining notes are on the crystal's structure and ground state.", "The gap in r²SCAN+rVV10 is typically 20 to 30% too narrow, by our tests."], "caution": "The crystal's structure or ground state is in some doubt; see the notes after the results.", "values": {"conductivity_W_per_m_K": 1.8, "conductivity_by_axis_W_per_m_K": {"a": 1.9, "b": 1.9, "c": 1.8}, "isotopically_pure_conductivity_W_per_m_K": 1.8, "conductivity_in_100_nm_grains_W_per_m_K": 1.1, "conductivity_by_axis_within_one_100_nm_grain_W_per_m_K": {"a": 1.1, "b": 1.1, "c": 1.0}, "frequency_below_which_heat_is_carried_in_100_nm_grains_cm-1": {"50%": 33, "90%": 96}, "percent_of_heat_by_the_lowest_three_branches_in_100_nm_grains": 46, "lattice_thermal_diffusivity_mm2_per_s": 1.2, "isochoric_heat_capacity_MJ_per_m3_K": 1.51, "heat_carriers": {"median_free_path_nm": 84, "median_speed_km_per_s": 1.9, "median_lifetime_ps": 29, "percent_of_heat_capacity_that_carries_half_the_heat": 0.37}, "frequency_below_which_heat_is_carried_cm-1": {"50%": 25, "90%": 82}, "percent_of_heat_by_frequency_cm-1": {"0 to 20": 34, "20 to 30": 25, "30 to 40": 19, "40 to 50": 8, "50 to 60": 1, "60 to 70": 1, "70 to 80": 1, "80 to 90": 3, "90 to 100": 2, "over 100": 5}, "percent_of_heat_by_branch": {"1": 26, "2": 21, "3": 12, "4": 6, "5": 10, "6": 1, "7 to 72": 24}, "modes_that_carry_the_most_heat": [{"branch": 5, "at": "q = (1/9, 0, 1/3)", "equivalent_wavevectors": 8, "frequency_cm-1": 32, "speed_km_per_s": 3.5, "lifetime_ps": 28, "percent_of_heat": 7.1}, {"branch": 3, "at": "q = (1/9, 0, 0)", "equivalent_wavevectors": 4, "frequency_cm-1": 24, "speed_km_per_s": 3.5, "lifetime_ps": 42, "percent_of_heat": 6.5}, {"branch": 1, "at": "q = (1/9, 0, 0)", "equivalent_wavevectors": 4, "frequency_cm-1": 13, "speed_km_per_s": 2.0, "lifetime_ps": 110, "percent_of_heat": 5.5}, {"branch": 1, "at": "q = (1/9, 0, 1/3)", "equivalent_wavevectors": 8, "frequency_cm-1": 15, "speed_km_per_s": 1.7, "lifetime_ps": 87, "percent_of_heat": 5.0}, {"branch": 2, "at": "q = (1/9, 0, 1/3)", "equivalent_wavevectors": 8, "frequency_cm-1": 19, "speed_km_per_s": 2.1, "lifetime_ps": 54, "percent_of_heat": 4.8}, {"branch": 2, "at": "q = (1/9, 0, 0)", "equivalent_wavevectors": 4, "frequency_cm-1": 16, "speed_km_per_s": 2.2, "lifetime_ps": 63, "percent_of_heat": 4.0}, {"branch": 1, "at": "q = (0, 0, 1/3)", "equivalent_wavevectors": 2, "frequency_cm-1": 11, "speed_km_per_s": 1.9, "lifetime_ps": 210, "percent_of_heat": 4.0}, {"branch": 2, "at": "q = (0, 0, 1/3)", "equivalent_wavevectors": 2, "frequency_cm-1": 11, "speed_km_per_s": 1.9, "lifetime_ps": 200, "percent_of_heat": 3.7}], "heat_capacity_weighted_anharmonic_linewidth_percent_of_frequency": 3.4, "cubic_forces_at_classical_thermal_displacements_percent_of_harmonic": 27, "four_phonon_percent_of_heat_carrying_phonons_scattering": 21, "tunnelling_percent_of_conductivity": 8}, "structure": {"cell": {"a": 5.607, "c": 20.621}, "sites": [["Cd", "8b", 0.1271, 0.3559, 0.299], ["As", "8b", 0.0069, 0.0255, 0.1269], ["As", "8b", 0.1844, 0.7104, 0.0605]], "relaxed_in": "r²SCAN+rVV10", "starting_structure": "a guess, made by putting other elements into another crystal's structure, and relaxing or resizing it with learned potentials"}, "ground_state": {"method": "r²SCAN+rVV10", "program": "dft", "energy_above_hull_meV_per_atom": 22, "magnetic_order": "none"}, "notes_on_the_results": {"notes": ["The conductivity would be 26% higher without four-phonon scattering, and 1% lower in the relaxation-time approximation.", "Our own correction for the longest sound waves, which phono3py's mesh samples poorly, gives 19% of the conductivity.", "The grains' walls are taken to scatter every phonon. The conductivity in grains includes 0.14 W/(m K) of tunnelling, which was calculated again with the walls' scattering added to the modes' widths. The values by axis within one grain include tunnelling.", "Tunnelling isn't calculated again for the mean values without four-phonon scattering and with one isotope of each element, but is held at 0.14 W/(m K).", "By the fitted force constants, the lowest optical mode at Γ is 27 cm⁻¹, moving the atoms mostly perpendicular to c, with 58% of its kinetic energy on As (30% on As2 and 28% on As1) and 42% on Cd; and the lowest mode of the waves that double the cell, at Z, is 16 cm⁻¹, moving the atoms mostly perpendicular to c, with 57% of its kinetic energy on As (29% on As2 and 28% on As1) and 43% on Cd. Under 40 cm⁻¹ the fit can be off by tens of cm⁻¹, and can hide a weak instability. A mode can be low because its atoms are heavy, so these shares needn't show which atom is held most loosely.", "A separate calculation of its harmonic spectrum, by frozen waves, found no imaginary mode at its own wavevectors.", "The remaining notes are on the crystal's structure and ground state.", "The crystal lies 22 meV per atom above another structure of this formula, one from the Materials Project in space group I4_122."]}, "run_times": {"this_property": ["Drawing of randomly displaced supercells: 2 s on 4 vCPUs (AMD EPYC).", "r²SCAN+rVV10 single point, 62 runs: from 16 s (72 atoms, 3 k-points) to 3.6 min (120 atoms, 4 k-points) on 16 vCPUs, summing to 63 min.", "r²SCAN DFPT permittivity and Born charges with their ground state (24 atoms, 32 k-points, 192-point k-mesh for the density and further k-points of its own for the field's response): 6.2 min on 16 vCPUs (Intel Xeon).", "phono3py and FourPhonon, phonon Boltzmann transport with three-phonon scattering and randomly sampled four-phonon processes, after a fit of force constants to given forces (24 atoms, 243 three-phonon q-points): 5.0 min on 16 vCPUs (AMD EPYC).", "Together these used 20 vCPU-hours."]}}